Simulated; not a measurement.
{"formula": "BaMoO4", "space_group": "I4_1/a", "property": "how the gap and the moments change with volume and pressure", "method": {"name": "a calculation under pressure, starting from the crystal as relaxed in AM05", "program": "VASP 6.6.1", "run_in": "AM05", "as_run": ["VASP calculated the response to pressure, in AM05."], "in_general": "The crystal is held at 2% less and more volume, or 1% if its gap is narrow, with its shape and atoms relaxed, in the ground state's own method and magnetic order. The gap is that method's own, and not a hybrid's. No slope counts where the two sides differ widely, as when another band edge or spin state takes over. Our DFT code or VASP gives each cell's forces, stress, moments and levels. Our DFT code relaxes the atoms, and our own scripts do so for VASP, whose stress they correct for its cutoff. They also choose the cells and take differences."}, "values": {"gap's_slope_with_the_logarithm_of_the_volume_in_eV": 0.02, "gap's_slope_with_pressure_in_meV_per_GPa": -0.4, "least_direct_gap's_slope_with_the_logarithm_of_the_volume_in_eV": 0.02, "growth_of_the_moments_for_1%_more_volume_in_%": null, "bulk_modulus_under_hydrostatic_pressure_in_GPa": 57}, "structure": {"origin_choice": 2, "cell": {"a": 5.606, "c": 12.758}, "sites": [["Ba", "4a", 0, 0.25, 0.125], ["Mo", "4b", 0, 0.25, 0.625], ["O", "16f", 0.1204, 0.0166, 0.7024]], "relaxed_in": "AM05", "starting_structure": "a measured one from the Crystallography Open Database"}, "notes_on_the_results": {"notes": ["VASP calculated the response to pressure, in AM05.", "Under pressure: with 2% less and more volume (steps of 0.02 in ln V), and the shape and atoms relaxed, the pressure changes by +1.21 and −1.08 GPa, which is a bulk modulus of 57.4 GPa. Each 1% of volume changes a by 0.29% and c by 0.42%.", "The AM05 gap changes by 0 meV when squeezed and by +1 meV when stretched, so dE/d ln V is 0.02 eV and dE/dP is −0.4 meV per GPa.", "The gap stays direct, so the least direct gap has the same slope."]}, "run_times": {"this_calculation": ["The learned potential PET-OMat, finite-difference Hessian to precondition DFT's relaxation, 5 runs (12 atoms): 5 to 9 s each on 4 vCPUs (AMD EPYC), summing to 36 s.", "VASP, AM05 relaxation in a fixed cell, 5 runs (12 atoms, 200 k-points): from 96 s (2 steps) to 3.0 min (3 steps) on 16 vCPUs, summing to 12 min.", "VASP, AM05 single point with band energies, 3 runs (12 atoms, 4×4×4 k-mesh): from 71 s (bands at 24 k-points) to 1.8 min (bands at 44 k-points) on 16 vCPUs (AMD EPYC), summing to 4.7 min.", "Together these used 4.5 vCPU-hours."]}}